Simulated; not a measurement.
{"formula": "ThO2", "space_group": "Fm-3m", "property": "surface energy and band edges", "of": {"face": "(1 1 1)", "termination": "O, with Th at 0.81 Å beneath it as cut"}, "method": {"name": "r²SCAN on a slab, with HSE06 for the band edges that are marked so", "program": "dft", "known_error": "In our tests on ten faces, ionisation energies were on average 0.4 eV off in HSE06 and 0.8 in r²SCAN, and up to 1.1 and 1.7 too low (MgO), and seven faces' affinities 0.3 and 0.4 eV off on average, and up to 0.9 and 1.2; the surface energy is untested."}, "notes": ["The band edges are the crystal's own, and leave out the face's states in the gap.", "The cut breaks 14.7 Th–O (2.43 Å) bonds per nm², for the two new faces together.", "The slab is bare and stoichiometric. A learned potential (PET-OMat) chose its cut and starting positions, from which r²SCAN relaxed it, with its middle held. A reconstruction may have been missed.", "The values leave out spin–orbit coupling.", "The remaining notes are on the crystal's structure and ground state.", "The gap in r²SCAN is typically 20 to 30% too narrow, by our tests."], "values": {"surface_energy_J_per_m2": 0.97, "ionisation_energy_eV": 6.3, "electron_affinity_eV": 1.39, "ionisation_energy_hse06_eV": 6.97, "electron_affinity_hse06_eV": 0.86, "gap_at_face_eV": 4.78, "filled_surface_states_above_valence_top_eV": 0.13, "tensile_surface_stress_averaged_over_directions_N_per_m": 3.4, "outer_atoms_move_out_from_slab_middle_A": {"O": -0.08}}, "structure": {"cell": {"a": 5.602}, "sites": [["Th", "4a", 0, 0, 0], ["O", "8c", 0.25, 0.25, 0.25]], "relaxed_in": "r²SCAN", "starting_structure": "a measured one from the Crystallography Open Database", "slab": {"atoms": 21, "thickness_A": 22.6, "surface_cell": {"a": 3.96, "b": 3.96, "gamma": 120.0}}}, "ground_state": {"method": "r²SCAN", "program": "dft", "energy_above_hull_meV_per_atom": 0, "magnetic_order": "none"}, "run_times": {"this_property": ["The learned potential PET-OMat, first guess at the structure, which DFT may not use (3 atoms): 11 s on 4 vCPUs (AMD EPYC).", "The learned potential PET-OMat, screening and relaxations of candidate slabs, 3 runs (at most 128 atoms): from 35 s (1 face) to 47 s (7 faces) on 16 vCPUs, summing to 2.1 min.", "r²SCAN relaxation in a fixed cell (15 atoms, 25 k-points, cell with vacuum, 4 steps): 7 s on 4 vCPUs (AMD EPYC 9R45).", "r²SCAN single point, 3 runs: from 8 s (15 atoms, 36 k-points, cell with vacuum) to 15 s (6 atoms, 156 k-points) on 4 vCPUs (Intel Xeon), summing to 32 s.", "r²SCAN relaxation in a fixed cell, 7 runs (cell with vacuum): from 7 s (21 atoms, 25 k-points, 2 steps) to 37 s (66 atoms, 10 k-points, 6 steps) on 16 vCPUs (AMD EPYC), summing to 2.2 min.", "r²SCAN single point, 9 runs: from 6 s (3 atoms, 312 k-points) to 43 s (33 atoms, 24 k-points, cell with vacuum) on 4 vCPUs (AMD EPYC), summing to 3.0 min.", "r²SCAN single point, 4 runs (cell with vacuum): from 17 s (30 atoms, 18 k-points) to 28 s (66 atoms, 12 k-points) on 16 vCPUs (AMD EPYC), summing to 89 s.", "r²SCAN single point with band energies, 4 runs (cell with vacuum): from 10 s (21 atoms, 36 k-points, bands at 16 k-points) to 69 s (66 atoms, 12 k-points, bands at 21 k-points) on 16 vCPUs (AMD EPYC), summing to 2.7 min.", "r²SCAN single point with band energies, 2 runs (3 atoms, bands at 1 k-point): 4 s (6×6×6 k-mesh) and 5 s (5×5×5 k-mesh) on 4 vCPUs (AMD EPYC).", "HSE06 single point with band energies (3 atoms, 5×5×5 k-mesh, bands at 3 k-points): 4 s on 16 vCPUs (AMD EPYC).", "HSE06 single point, 4 runs (cell with vacuum): from 15 s (15 atoms, 16 k-points) to 1.8 min (48 atoms, 8 k-points) on 16 vCPUs (AMD EPYC), summing to 3.3 min.", "Together these used 3.4 vCPU-hours.", "These runs were for 4 cuts of its faces together."]}}